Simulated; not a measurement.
{"formula": "La2Pd6AsP", "space_group": "Pmmn", "property": "Bader charges", "method": {"name": "r²SCAN, with Bader's analysis of the density", "program": "our DFT code", "known_error": "In our tests on over 100 crystals, our DFT code's and VASP's mean charges of an element differed by 0.01 e in the median, and by about 0.3 e at most, in perchlorates, where our DFT code's match a calculation with all the electrons."}, "notes": ["Sites are numbered by element in the order of the structure's list, and are given only where an element's atoms differ by 0.05 e or more.", "A Bader charge is not an oxidation state: in a salt it's usually smaller, and in an alloy it also counts how the atoms share the space.", "Our own script averages the atoms' charges, and gives any maximum of the density on a bond between two like atoms of a non-metal or metalloid to those atoms.", "Electrons between the atoms, as in an electride, count as an atom's unless the density has a maximum there."], "structure": {"origin_choice": 2, "cell": {"a": 5.51, "b": 8.813, "c": 8.122}, "sites": [["La", "4e", 0.25, 0.5063, 0.2335], ["Pd", "4e", 0.25, 0.5004, 0.6214], ["Pd", "4f", 0.001, 0.25, 0.498], ["Pd", "4f", 0.5035, 0.25, 0.0228], ["As", "2a", 0.25, 0.25, 0.7721], ["P", "2b", 0.25, 0.75, 0.7425]], "relaxed_in": "r²SCAN", "starting_structure": "a calculated one from the Alexandria database"}, "values": {"mean_charges_e": {"La": 1.68, "Pd": -0.45, "As": -0.38, "P": -0.25}, "charges_of_unlike_sites_e": {"Pd1": -0.42, "Pd2": -0.35, "Pd3": -0.59}, "mean_basin_volumes_Å3": {"La": 21.8, "Pd": 19.7, "As": 19.5, "P": 15.6}}, "ground_state": {"method": "r²SCAN", "program": "our DFT code", "energy_above_hull_meV_per_atom": 77, "magnetic_order": "none"}, "run_times": {"this_property": ["Our DFT code, r²SCAN single point with Bader charges (20 atoms, 250 k-points): 33 s on 16 vCPUs (Intel Xeon)."]}}